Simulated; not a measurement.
{"formula": "CuTaO3", "space_group": "Pnma", "property": "dielectric response", "method": {"name": "r²SCAN perturbation theory, at 0 K", "program": "dft", "known_error": "In our tests against measurements, in r²SCAN, electronic permittivities over 5, in transition metals' compounds, were typically 16% too high (12 crystals)."}, "notes": ["In our tests on crystals that have gaps under 1.5 eV and no Pb or Bi, the electronic permittivity was up to 40% off.", "Our six compounds of Cu had electronic permittivities 15 to 38% too high.", "The indices and the reflectance, at normal incidence, hold well below the gap and above the vibrations, and the polarisability is by Clausius and Mossotti's relation. A single permittivity is a mean over directions, and the single index and the reflectance follow from the mean electronic permittivity. The principal indices are listed lowest first, and the birefringence is their spread.", "Tensors have x along a and y in the plane of a and b, and a Born tensor is that of the atom at its site's listed position, with a row for each direction of the field. An element's sites are numbered in the structure's order.", "The listed frequencies are harmonic, at Γ and transverse, with each degenerate set given once, and a negative one is imaginary. Stability away from Γ wasn't calculated.", "The values leave out spin–orbit coupling.", "The remaining notes are on the crystal's structure and ground state.", "r²SCAN binds monovalent Cu in oxides too weakly against divalent Cu and the metal, by about 0.1 eV for each Cu atom in our test against measurement. So it makes Cu₂O unstable against CuO and Cu, though the real one is stable.", "r²SCAN puts Cu's and Ag's filled d levels too high, so such a compound's gap is typically 0.8 to 1.5 eV too narrow, and can close.", "With spin–orbit coupling a gap in r²SCAN is usually too narrow, so it needn't be nearer the real one than the gap without."], "caution": "Some of these results are doubtful; see the notes after them.", "structure": {"cell": {"a": 5.602, "b": 7.701, "c": 5.2}, "sites": [["Cu", "4c", 0.07, 0.25, 0.4795], ["Ta", "4a", 0, 0, 0], ["O", "4c", 0.0209, 0.25, 0.1073], ["O", "8d", 0.2028, 0.0545, 0.6965]], "relaxed_in": "r²SCAN", "starting_structure": "a calculated one from the Open Quantum Materials Database"}, "values": {"static_permittivity": null, "electronic_permittivity": 8.09, "ionic_permittivity": null, "refractive_index": 2.84, "principal_refractive_indices": [2.796, 2.815, 2.918], "birefringence": 0.123, "reflectance_below_the_gap": 0.23, "electronic_polarisability_Å3_per_formula_unit": 9.41, "static_permittivity_tensor": null, "electronic_permittivity_tensor": [[7.93, 0, 0], [0, 7.82, 0], [0, 0, 8.52]], "born_charges_e": [{"site": "Cu", "mean": 0.86, "tensor": [[1.03, 0, -0.12], [0, 0.87, 0], [0.04, 0, 0.68]]}, {"site": "Ta", "mean": 8.67, "tensor": [[8.91, -0.05, -0.79], [0.21, 8.33, 1.11], [0.47, -0.67, 8.76]]}, {"site": "O1", "mean": -3.05, "tensor": [[-1.74, 0, 0], [0, -5.47, 0], [-0.19, 0, -1.94]]}, {"site": "O2", "mean": -3.24, "tensor": [[-4.1, 0.01, 2.23], [0.02, -1.87, 0.33], [2.0, 0.1, -3.75]]}], "infrared_active_frequencies_cm-1": [25, 37, 57, 78, 82, 87, 140, 149, 192, 197, 209, 210, 230, 239, 252, 281, 307, 366, 422, 439, 457, 474, 518, 520, 523], "permittivity_that_each_adds": null, "other_optical_frequencies_cm-1": [-30, 41, 80, 85, 87, 96, 113, 135, 149, 168, 190, 211, 213, 232, 266, 304, 350, 377, 381, 410, 446, 459, 460, 477, 489, 501, 599, 600, 611, 736, 830, 855], "highest_polar_longitudinal_frequency_cm-1": 714}, "ground_state": {"method": "r²SCAN", "program": "dft", "energy_above_hull_meV_per_atom": 102, "magnetic_order": "none"}, "notes_on_the_results": {"notes": ["The least direct gap is only 1.03 eV in r²SCAN, whose gaps are usually too narrow, so the electronic permittivity and the figures that grow with it may be too large. In our tests r²SCAN's ε∞ was 7% above measurement in GaAs, but 29% in Cu₂O, whose band edge has d states.", "The static permittivity is too unsure to count as a result. A vibration at Γ is imaginary, at 30i cm⁻¹, so in r²SCAN the crystal would distort, unless zero-point motion or heat holds it. The ions' response holds only at a minimum. Moving the atoms along the vibration at 30i cm⁻¹ would lower the space group to P2_12_12_1. As calculated, the static permittivity would be 143 along a, 225 along b and 184 along c, with a mean of 184.", "The lowest optical vibration's kinetic energy is 88% Ta, and the highest one's 100% O.", "The structure's symmetry forbids piezoelectricity.", "The remaining notes are on the crystal's structure and ground state.", "Another structure of this formula, one from the Materials Project in space group C2/m, lies 60 meV per atom below the crystal."]}, "run_times": {"this_property": ["r²SCAN DFPT Γ-point phonons, permittivity and Born charges with their ground state (20 atoms, 96 k-points, further k-points of its own for the field's response): 66 s on 16 vCPUs (AMD EPYC).", "r²SCAN DFPT Γ-point phonons with their ground state (20 atoms, 420 k-points): 4.7 min on 16 vCPUs (Intel Xeon).", "Together these used 92 vCPU-minutes."]}}